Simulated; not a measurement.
{"formula": "Sc3Ir2PdAl3", "space_group": "P-62m", "property": "electric field gradients and quadrupole couplings", "method": {"name": "r²SCAN", "program": "dft", "known_error": "These runs use's own PAW data, which differ from the ground state's."}, "notes": ["The gradients are for atoms at rest. Vzz is the tensor's principal value of largest size. A coupling is the size of eQVzz/h, for the isotope's tabulated quadrupole moment Q (Stone, IAEA, INDC(NDS)-0833, 2021).", "Spin–orbit coupling is left out, which can move the gradients at and beside Ir. In our tests it moved some heavy elements' by next to nothing, and Bi's in Bi₂Se₃ by over half."], "caution": "Some of these results are doubtful; see the notes after them.", "values": {"sites": {"Sc": {"Vzz_1e21_V_per_m2": 2.07, "asymmetry": 0.74, "isotope": "45Sc", "quadrupole_coupling_size_MHz": 11.0, "highest_NQR_line_MHz": 2.22}, "Ir": {"Vzz_1e21_V_per_m2": 26.4, "asymmetry": 0.0, "Vzz_axis": "along c", "isotope": "191Ir", "quadrupole_coupling_size_MHz": 521, "highest_NQR_line_MHz": 261}, "Pd": {"Vzz_1e21_V_per_m2": null}, "Al": {"Vzz_1e21_V_per_m2": -0.64, "asymmetry": 0.86, "isotope": "27Al", "quadrupole_coupling_size_MHz": 2.25, "highest_NQR_line_MHz": 0.61}}}, "structure": {"cell": {"a": 6.827, "c": 3.828}, "sites": [["Sc", "3f", 0.4153, 0, 0], ["Ir", "2d", "1/3", "2/3", 0.5], ["Pd", "1a", 0, 0, 0], ["Al", "3g", 0.7485, 0, 0.5]], "relaxed_in": "r²SCAN", "starting_structure": "a calculated one from the Open Quantum Materials Database"}, "ground_state": {"method": "r²SCAN", "program": "dft", "energy_above_hull_meV_per_atom": 81, "magnetic_order": "none"}, "notes_on_the_results": {"notes": ["In 10²¹ V/m², Vzz comes out as +1.03 (asymmetry 0.00) at Pd. That isn't given as a value, since it changes much with the k-points.", "By Löwdin's projections in the DFT code, Ir's d orbitals hold 8.23 electrons, and dxy + dx²−y² − (dxz + dyz)/2 − dz² is −0.07, with z along the axis of Vzz. These counts move charge from anions to cations, so they compare only between sites with like neighbours, and to about 0.03 electron. A positive imbalance makes Vzz more positive, but uneven p orbitals, which aren't counted, often outweigh it.", "The gradient at Ir is less sure than the known error says.", "At Sc and Al, a coarser mesh of k-points may change the gradient by up to a quarter, or by 0.04 × 10²¹ V/m² where it is small.", "Where the asymmetry is near 1, Vzz's sign and axis say little."]}, "run_times": {"this_property": ["r²SCAN single point with electric field gradients (9 atoms, 3,024 k-points): 1.7 min on 4 vCPUs (Intel Xeon).", "r²SCAN single point with electric field gradients on a coarser k-mesh as a check (9 atoms, 1,700 k-points): 40 s on 4 vCPUs (Intel Xeon).", "r²SCAN single point (9 atoms, 637 k-points): 20 s on 4 vCPUs (AMD EPYC).", "Together these used 11 vCPU-minutes."]}}